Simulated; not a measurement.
{"formula": "Rb2CuTaSe4", "space_group": "Fddd", "property": "point defect", "of": {"defect": "Cu on Ta's site"}, "method": {"name": "HSE06 supercell at one k-point, with the atoms held where r²SCAN+rVV10 left them after a search in PBEsol, and corrected for its size", "program": "VASP 6.6.1, with our DFT code for the band gap and the permittivities, and pydefect 0.10.1 for the correction"}, "notes": ["Charges from +2 to −4 were calculated, in a supercell of 48 atoms whose images lie 11.0 Å apart. There, at one mean-value k-point, away from Γ, VASP relaxed 26 defect structures with PBEsol, and then, with r²SCAN+rVV10, the best at each charge that the defect held. A relaxation stops, often at its first step in the second functional, once it is predicted to gain under 4 meV more in the first or 8 meV in the second, and that gain is counted. One that runs out of steps may have up to 50 meV left. The size correction (after Kumagai and Oba) uses a static permittivity of 6.3 to 7.5 by axis.", "Where Cu has a partly filled d or f shell, its levels are less sure, since its structures and spins come from semilocal functionals, and a hybrid too can misplace such a shell.", "Each charge's spin was chosen at a k-point that splits degenerate levels, and in PBEsol unless another came close there, so a higher one may be the true one. Only the nearest neighbours are listed, so longer bonds may be left out.", "The remaining notes are on the crystal's structure and ground state.", "r²SCAN+rVV10 puts Cu's and Ag's filled d levels too high, so such a compound's gap is typically 0.6 to 1.1 eV too narrow, and can close."], "caution": "Some of these results are doubtful; see the notes after them.", "structure": {"origin_choice": 2, "cell": {"a": 5.737, "b": 13.816, "c": 24.436}, "sites": [["Rb", "16g", 0.125, 0.125, 0.4457], ["Cu", "8a", 0.125, 0.125, 0.125], ["Ta", "8b", 0.125, 0.125, 0.625], ["Se", "32h", 0.1198, 0.2747, 0.9314]], "relaxed_in": "r²SCAN+rVV10", "starting_structure": "a measured one from the Crystallography Open Database"}, "values": {"host_band_gap_eV": 2.91, "stable_charges": [1, 0, -1, -2], "transition_levels": [{"charges": "+1/0", "above_valence_band_eV": 0.29, "below_conduction_band_eV": 2.62}, {"charges": "0/-1", "above_valence_band_eV": 1.63, "below_conduction_band_eV": 1.28}, {"charges": "-1/-2", "above_valence_band_eV": 1.96, "below_conduction_band_eV": 0.95}]}, "ground_state": {"method": "r²SCAN+rVV10", "program": "our DFT code", "energy_above_hull_meV_per_atom": 0, "magnetic_order": "none"}, "notes_on_the_results": {"notes": ["VASP then ran HSE06 on five of the defect's structures and on the perfect cell, with the atoms held. Those are the states that were stable in r²SCAN or might become so, with any other spin that lay lowest in PBEsol but that neither of the two could hold, and the hybrid hasn't tested any other charge. The valence-band top is the perfect cell's highest level, moved by r²SCAN's step from its k-point to the true top, and the gap of 2.9 eV is HSE06's by our DFT code. These values leave out spin–orbit coupling, which narrows the ground state's gap by 0.04 eV.", "As the Fermi level rises through the gap, the defect's charge goes from +1 to 0, then −1, then −2. (+1/0) lies 0.29 eV above the valence-band top and 2.62 eV below the conduction-band bottom. (0/−1) lies 1.63 eV above the valence-band top and 1.28 eV below the conduction-band bottom. (−1/−2) lies 1.96 eV above the valence-band top and 0.95 eV below the conduction-band bottom.", "Counting from the valence-band top, the study from r²SCAN+rVV10's energies, in the same gap, has (+1/0) at 0.47 eV; (0/−1) at 1.07 eV; (−1/−2) at 2.12 eV.", "At a charge of −2, with two unpaired electrons and 83% of the atoms' spin on one Cu and four Se, it has 4 Se at 2.42 Å and 2 Cu at 2.82 to 2.86 Å, where Ta had 4 Se at 2.41 Å and 2 Cu at 2.87 Å. At a charge of −1, with three unpaired electrons and 80% of the atoms' spin on one Cu and four Se, it has 4 Se at 2.37 Å and 2 Cu at 2.89 Å, where Ta had 4 Se at 2.41 Å and 2 Cu at 2.87 Å. At a charge of 0, it has 4 Se at 2.29 to 2.37 Å and 1 Cu at 2.69 Å, where Ta had 4 Se at 2.41 Å and 2 Cu at 2.87 Å (of which 1 Cu is now 3.38 Å away), and lies 0.4 Å off the site, and one Se atom has moved 2.0 Å off its site, and two Se have formed a bond of 2.47 Å. At a charge of +1, with one unpaired electron and 59% of the atoms' spin on one Cu and two Se, it has 4 Se at 2.31 to 2.35 Å and 1 Cu at 2.75 Å, where Ta had 4 Se at 2.41 Å and 2 Cu at 2.87 Å (of which 1 Cu is now 3.16 Å away), and lies 0.3 Å off the site, and one Se atom has moved 1.9 Å off its site, and two Se have formed a bond of 2.48 Å.", "In r²SCAN another spin lay about as low at a charge of 0 and −1. The hybrid may not have been run with that spin, so such a charge may be more stable than it seems here.", "HSE06 often makes so wide a gap too narrow, by a few tenths of an eV or, in the widest, by over 2 eV, so levels may lie further from one edge or both than is given, and one just inside the true gap may be missed."], "on_the_method": {"known_error": "This sort of defect wasn't checked systematically, but donors' levels deeper than 0.1 eV were 0.3 eV from measured ones on average, and anion vacancies' 0.5 eV."}}, "run_times": {"this_property": ["Our DFT code, r²SCAN single point, 2 runs (16 atoms): 17 s (20 k-points) and 29 s (80 k-points) on 4 vCPUs (AMD EPYC).", "Our DFT code, r²SCAN single point with band energies, 2 runs (16 atoms, 20 k-points): 12 s (bands at 27 k-points) and 17 s (bands at 64 k-points) on 16 vCPUs (AMD EPYC).", "Our DFT code, HSE06 single point with band energies (16 atoms, 24 k-points, bands at 4 k-points): 3.4 min on 16 vCPUs (Intel Xeon).", "Our DFT code, r²SCAN single point with band energies (16 atoms, 75 k-points, bands at 4 k-points): 32 s on 4 vCPUs (Intel Xeon).", "Our DFT code, r²SCAN DFPT Γ-point phonons, permittivity and Born charges with their ground state (16 atoms, 40 k-points, further k-points of its own for the field's response): 76 s on 16 vCPUs (Intel Xeon).", "pydefect, finite-size charge corrections, 32 runs: 1 to 3 s each on 4 vCPUs, summing to 73 s.", "Its runs, timed or not, include those on the perfect crystal, and the semilocal search for the defect's structures."]}}